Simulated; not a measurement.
{"formula": "BaAl4S7", "space_group": "Pmn2_1", "property": "refractive index and optical absorption", "method": {"name": "r²SCAN by independent particles, moved to HSE06's gap, without excitons, local fields, phonons or spin–orbit coupling", "program": "dft", "known_error": "In our tests on 54 crystals with direct gaps over 1.2 eV, it missed the refractive index measured below the gap by 3% on average, while Abbe numbers were about a quarter too high, and absorption near the edge was often only half the measured."}, "notes": ["The remaining notes are on the crystal's structure and ground state.", "The gap in r²SCAN is typically 20 to 30% too narrow, by our tests."], "values": {"refractive_index_at_long_wavelengths": 2.15, "electronic_permittivity": 4.61, "refractive_index_at_589_nm": 2.22, "refractive_index_at_589_nm_by_polarisation": {"along a": 2.23, "along b": 2.21, "along c": 2.21}, "birefringence_at_long_wavelengths": 0.018, "birefringence_at_589_nm": 0.02, "abbe_number": 24, "onset_of_direct_absorption_at_1_per_μm_eV": 4.58, "onset_above_band_gap_eV": 0.43, "onset_of_direct_absorption_at_10_per_μm_eV": 4.98, "direct_absorption_at_589_nm_per_μm": 0, "efficiency_of_an_ideal_solar_cell_0.5_μm_thick_by_direct_absorption_percent": 0.0}, "structure": {"cell": {"a": 14.909, "b": 6.253, "c": 5.925}, "sites": [["Ba", "2a", 0, 0.1561, 0], ["Al", "4b", 0.1194, 0.6708, 0.4007], ["Al", "4b", 0.2479, 0.1848, 0.4175], ["S", "2a", 0, 0.8556, 0.515], ["S", "4b", 0.1168, 0.3282, 0.5056], ["S", "4b", 0.1193, 0.694, 0.0231], ["S", "4b", 0.2511, 0.1672, 0.0284]], "relaxed_in": "r²SCAN", "starting_structure": "a measured one from the Crystallography Open Database"}, "ground_state": {"method": "r²SCAN", "program": "dft", "energy_above_hull_meV_per_atom": 0, "magnetic_order": "none"}, "notes_on_the_results": {"notes": ["Every transition is moved up by 0.57 eV, which makes the least direct gap 4.36 eV, as in HSE06. The band gap in HSE06 is 4.16 eV, and without phonons nothing is absorbed between the two.", "The transition across r²SCAN's least direct gap, at Γ, is forbidden or nearly so: its Kane energy 2|p|²/m is under 0.01 eV. The first transition at that point whose mean Kane energy is 1 eV or more lies 0.75 eV higher.", "Some polarisation reaches 1 per μm at 4.56 eV, and at 4.65 eV all of them do, a spread of 0.09 eV. By axis, it is first reached at 4.65 eV along a, 4.59 eV along b and 4.56 eV along c.", "Up to 11 eV, the mean ε₂, smoothed, has a peak of 9.2 at 7.2 eV.", "The onsets share the error of HSE06's gap. In our tests on crystals other than halides to which it gave 4 to 6 eV, HSE06 missed 14 measured band gaps by 0.4 eV on average, nearly always too narrow, and 28 edges of absorption by as much, either way."]}, "run_times": {"this_property": ["HSE06 single point with band energies (24 atoms, 12 k-points, bands at 3 k-points): 2.0 min on 16 vCPUs (AMD EPYC).", "r²SCAN single point with independent-particle optics, 2 runs (24 atoms, 32 k-points): 28 s (1 k-point for the optics, 63 empty bands) and 7.8 min (113 empty bands) on 4 vCPUs (AMD EPYC).", "Together these used 66 vCPU-minutes."]}}